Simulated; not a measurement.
{"formula": "GdYPt4Sn2", "space_group": "P-6m2", "property": "orbital make-up of the electronic states", "method": {"name": "r²SCAN, with Löwdin's projections of the states", "program": "our DFT code", "known_error": "In our tests on 61 crystals, our DFT code and VASP agreed within 0.05 eV on a centre and 1 point on a share nine times in ten, but another choice of orbitals often changes a share by 10 to 60% of itself, and typically moves a centre by 0.1 eV, or by 0.3 for an early metal's d and 0.7 for a metal's p."}, "notes": ["Our DFT code projects the states on free atoms' orbitals, made orthogonal by Löwdin's method, and our own script averages over energy, so counts and shares are approximate.", "A shell's centre is the mean energy of the middle 80% of its filled states, over all its element's atoms, and its marks are the means around their 10% and 90% points. Its count includes its share of the bonds, so a formally empty shell has one too.", "r²SCAN puts Gd's filled 4f states about 3 eV too high, and its empty ones too low.", "Energies are from the Fermi level, and states are counted down to −12 eV, or −17 for Gd 5d, Y 4d, Sn 5s and Sn 5p. A shell may have gaps between its marks, so its centre is a mean and needn't be a level. Weight in a distant band can pull a mark far out, and the centre too.", "Densities of states are of both spins, and are converged to about 5%, except beside narrow peaks and in dips. Those at the Fermi level are averaged over about 0.1 eV, so beside a steep edge they take in its tail.", "The rest of the states lies in shells that aren't named, such as most elements' outer s, or in no orbital, as between the atoms. Most metals' empty p shells aren't projected on, so their neighbours' counts and shares take in part of that weight.", "The d shells of Gd and Y are wide enough to take in part of the neighbours' states, so their weight in the filled states and at the Fermi level can be too high.", "These states are calculated without spin–orbit coupling, which would split Gd 4f, Pt 5d and Sn 5p.", "The remaining notes are on the crystal's structure and ground state.", "r²SCAN can choose the wrong magnetic order in a metal."], "caution": "The crystal's structure or ground state is in some doubt; see the notes after the results.", "values": {"filled_shells": {"Gd 5d": {"electrons_per_atom": 2.1, "centre_eV": -2.9, "lower_mark_eV": -6.7, "upper_mark_eV": -0.4}, "Gd 4f": {"electrons_per_atom": 7.1, "centre_eV": -5.0, "lower_mark_eV": -5.1, "upper_mark_eV": -4.8}, "Y 4d": {"electrons_per_atom": 2.0, "centre_eV": -2.88, "lower_mark_eV": -6.6, "upper_mark_eV": -0.4}, "Pt 5d": {"electrons_per_atom": 9.0, "centre_eV": -3.37, "lower_mark_eV": -5.1, "upper_mark_eV": -1.8}, "Sn 5s": {"electrons_per_atom": 1.4, "centre_eV": -8.17, "lower_mark_eV": -9.7, "upper_mark_eV": -2.1}, "Sn 5p": {"electrons_per_atom": 2.8, "centre_eV": -3.63, "lower_mark_eV": -6.2, "upper_mark_eV": -0.4}}, "states_at_the_fermi_level_per_eV_per_atom": 0.43, "mean_states_per_eV_per_atom_in_ranges_from_the_fermi_level": {"−1.5 to 0 eV": 0.48, "−0.3 to 0 eV": 0.49, "0 to 0.3 eV": 0.35, "0 to 1.5 eV": 0.43}, "shares_at_the_fermi_level_percent": {"Sn 5p": 30, "Pt 5d": 22, "Gd 5d": 14, "Y 4d": 14, "Sn 5s": 2, "Gd 4f": 1, "the rest": 17}, "states_at_the_fermi_level_per_eV_per_atom_of_its_element": {"Gd 5d": 0.48, "Gd 4f": 0.025, "Y 4d": 0.47, "Pt 5d": 0.19, "Sn 5s": 0.033, "Sn 5p": 0.53}}, "structure": {"cell": {"a": 4.536, "c": 9.121}, "sites": [["Gd", "1a", 0, 0, 0], ["Y", "1d", "1/3", "2/3", 0.5], ["Pt", "2g", 0, 0, 0.3393], ["Pt", "2h", "1/3", "2/3", 0.163], ["Sn", "2i", "2/3", "1/3", 0.2516]], "relaxed_in": "r²SCAN", "starting_structure": "a calculated one from the Open Quantum Materials Database"}, "ground_state": {"method": "r²SCAN", "program": "our DFT code", "energy_above_hull_meV_per_atom": 1, "magnetic_order": "antiferromagnetic", "kind_of_order_is_decided_in_this_method": false}, "notes_on_the_results": {"notes": ["Within 1.5 eV of the Fermi level the density of states, per eV and atom and averaged over about 0.1 eV, is highest (0.73) at +0.95 eV. It stays above half of that from +0.63 to +1.38 eV. Within 1.5 eV of the Fermi level it is lowest (0.18) at +0.45 eV.", "The remaining notes are on the crystal's structure and ground state.", "The magnetic order is undecided, since the lowest states are too close to rank with confidence."]}, "run_times": {"this_property": ["Our DFT code, r²SCAN single point with density of states (16 atoms, 8×8×8 k-mesh, 15×15×15 k-mesh for the density of states, spin-polarised): 14 min on 16 vCPUs (Intel Xeon)."]}}